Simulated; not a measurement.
{"formula": "MgAl2S4", "space_group": "Pnma", "property": "point defect", "of": {"defect": "Si on Al's site", "site": ["Al", "4c", 0.4149, 0.25, 0.91]}, "method": {"name": "r²SCAN supercell at one k-point, searched from several starting structures in PBEsol, corrected for its size, and set against HSE06's band edges", "program": "VASP 6.6.1, with our DFT code for the band edges and the permittivity, and pydefect 0.10.1 for the correction", "known_error": "Twenty donors' levels were 0.15 eV from measured ones on average, but the seven deeper than 0.1 eV were 0.4 off and the worst 1.4; formation energies were 0.5 eV off for Schottky and Frenkel pairs, nearly all in halides, and a like calculation of neutral oxygen vacancies was 0.8 eV off."}, "notes": ["The remaining notes are on the crystal's structure and ground state.", "The gap in r²SCAN is typically 20 to 30% too narrow, by our tests."], "caution": "Some of these results are doubtful; see the notes after them.", "values": {"host_band_gap_eV": 4.06, "stable_charges": [1, -1], "further_charges_may_be_stable": true, "transition_levels": [{"charges": "+1/-1", "above_valence_band_eV": 3.24, "below_conduction_band_eV": 0.83}], "formation_energy_with_fermi_level_at_valence_band_top_eV": {"+1": -1.9, "-1": 4.57}, "formation_energy_with_fermi_level_in_mid_gap_eV": 0.13, "growth_for_these_energies": {"favours_the_defect": "most", "chemical_potentials_from_elements_at_0_K_eV": {"Si": 0.0, "Al": -1.44}, "in_equilibrium_with": ["elemental Si", "solid SiS₂ from the Materials Project", "solid Mg₂SiS₄ from the Materials Project"]}}, "structure": {"cell": {"a": 12.549, "b": 7.234, "c": 5.925}, "sites": [["Mg", "4c", 0.2347, 0.25, 0.4979], ["Al", "4a", 0, 0, 0], ["Al", "4c", 0.4149, 0.25, 0.91], ["S", "4c", 0.0739, 0.25, 0.7711], ["S", "4c", 0.4158, 0.25, 0.2868], ["S", "8d", 0.158, 0.5048, 0.2396]], "relaxed_in": "r²SCAN", "starting_structure": "a measured one from the Crystallography Open Database"}, "ground_state": {"method": "r²SCAN", "program": "our DFT code", "energy_above_hull_meV_per_atom": 0, "magnetic_order": "none"}, "notes_on_the_results": {"notes": ["Charges from +1 to −1 were calculated, in a supercell of 112 atoms whose images lie 13.9 Å apart. There, at one mean-value k-point, away from Γ, VASP relaxed 13 defect structures with PBEsol, and then, with r²SCAN, the best at each charge that the defect held. A relaxation stops, often at its first step in the second functional, once it is predicted to gain under 4 meV more in the first or 8 meV in the second, and that gain is counted. One that runs out of steps may have up to 50 meV left. The size correction (after Kumagai and Oba) uses a static permittivity of 9.3 to 10.1 by axis. Of two sites it is on the one that is lowest at a charge of +1, by 0.80 eV in PBEsol. Its other charges were started only there, and on another site its levels may differ.", "Aligned by the mean electrostatic potential, HSE06's valence-band top lies 0.44 eV below r²SCAN's, and its conduction-band bottom 0.08 eV above r²SCAN's, whose gap is 3.53 eV with the supercell's settings. Unless it is said below, a deep level stays put while those edges move, so its depth changes by that edge's shift.", "The level (+1/−1) takes more than one electron at once, but there the charge 0 lies 0.07 eV higher with its electron self-trapped (and its self-interaction taken out), so near that a negative U isn't shown.", "At a charge of +1, it has 4 S at 2.13 to 2.16 Å, where Al had 4 S at 2.23 to 2.27 Å. At a charge of −1, it has 3 S at 2.17 to 2.22 Å and 1 Al at 2.53 Å, where Al had 4 S at 2.23 to 2.27 Å (of which 1 S is now 3.68 Å away), and lies 1.4 Å off the site.", "The following capture's numbers are only for information, and aren't settled, since one of its two states is never stable. At a charge of 0 the defect can capture a hole from the valence-band top, which frees 3.31 eV. The atoms then move, by 3.0 amu^½ Å in mass-weighted distance, and give 1.13 eV to phonons, so the emission peaks at 2.17 eV. Of that relaxation, 0.16 eV is the correction for the cell's size, mostly for the ions' polarisation beyond it. The motion and its forces are only those within the cell. By the forces that set off that motion, the phonons' mean energy is 36 meV, and so the Huang–Rhys factor is 32. That makes the band 0.47 eV wide at half its height in the cold, and 0.61 eV at 300 K. The two states' parabolas cross 1.0 eV up, which is the classical barrier to capture without light. Any error in HSE06's gap passes into these energies. This capture is at the level (+1/0), 3.31 eV above the valence-band top and 0.75 eV below the conduction-band bottom. That isn't among the levels above, since the state at a charge of 0 misses being stable by 0.07 eV where it comes nearest. In that state the electron traps itself. 34% of its orbital is on one Si, with 55% in all on four S nearby. The Si's 4 bonds to S, of 2.13 to 2.16 Å, lengthen by between 0.08 and 0.33 Å.", "With the Fermi level at the valence-band top, the formation energy is 1.41 eV at a charge of 0. By these runs that charge is never stable.", "With the Fermi level less than 1.90 eV above the valence-band top its energy is below zero, so it would form until it had pushed the Fermi level back.", "Only the nearest neighbours are listed, so longer bonds may be left out. HSE06 often makes so wide a gap too narrow, by a few tenths of an eV or, in the widest, by over 2 eV, so levels may lie further from one edge or both than is given, and one just inside the true gap may be missed. The edges' error also passes into the formation energies of charged states, and of those with a shallow or localised carrier.", "The remaining notes are on the crystal's structure and ground state.", "Only estimates put some other structures of this formula higher, so one may still be lower. They rest on stored DFT results in ABINIT's r²SCAN, shifted by a fit to the scale of our DFT code's r²SCAN. Only the shift depends on structures that a learned potential relaxed."]}, "run_times": {"this_property": ["Our DFT code, r²SCAN single point (28 atoms, 16 k-points): 13 s on 4 vCPUs (AMD EPYC).", "Our DFT code, HSE06 single point with band energies (28 atoms, 18 k-points, bands at 4 k-points): 3.2 min on 16 vCPUs (AMD EPYC).", "Our DFT code, r²SCAN single point with band energies (28 atoms, 40 k-points, bands at 4 k-points): 18 s on 4 vCPUs (AMD EPYC).", "Our DFT code, r²SCAN DFPT Γ-point phonons, permittivity and Born charges with their ground state (28 atoms, 16 k-points, further k-points of its own for the field's response): 67 s on 16 vCPUs (AMD EPYC).", "pydefect, finite-size charge corrections, 16 runs: 2 to 4 s each on 4 vCPUs, summing to 42 s.", "Its runs, timed or not, include those on the perfect crystal, and any on an element, but not those behind its hull of competing phases."]}}